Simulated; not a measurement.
{"formula": "ZrAgAuZn", "space_group": "F-43m", "property": "plasma frequency and Fermi velocity", "method": {"name": "r²SCAN", "program": "The DFT code and BoltzTraP2 26.3.1", "known_error": "In our tests on 28 metals, its plasma frequencies missed the measured ones by 13% in the median and were mostly too high, most of all in the magnets Fe and FeSn, at 1.7 and 2.6 times the measured."}, "notes": ["BoltzTraP2 interpolated the bands from 256 irreducible k-points. The sums over the Fermi surface are at 300 K, without spin–orbit coupling. The plasma frequency is Drude's, unscreened. All electrons are taken to have one mean free path λ, which isn't calculated. Correlations that make electrons heavier are left out."], "structure": {"cell": {"a": 6.546}, "sites": [["Zr", "4a", 0, 0, 0], ["Ag", "4b", 0.5, 0.5, 0.5], ["Au", "4c", 0.25, 0.25, 0.25], ["Zn", "4d", 0.75, 0.75, 0.75]], "relaxed_in": "r²SCAN", "starting_structure": "a calculated one from the Open Quantum Materials Database"}, "values": {"plasma_frequency_eV": 3.89, "rms_fermi_velocity_1e5_m_per_s": 5.12, "resistivity_times_mean_free_path_1e-16_ohm_m2": 17.9}, "ground_state": {"method": "r²SCAN", "program": "dft", "energy_above_hull_meV_per_atom": 83, "magnetic_order": "none"}, "notes_on_the_results": {"notes": ["On their own k-mesh, these sums have 0.39 states per eV and atom at the Fermi level."]}, "run_times": {"this_property": ["r²SCAN single point with band energies, 5 runs (4 atoms, 9×9×9 k-mesh): from 4 s (bands at 45 k-points) to 34 s (bands at 320 k-points) on 4 vCPUs, summing to 80 s.", "BoltzTraP2, band interpolation and Boltzmann transport, 3 runs (4 atoms, 4 bands): from 9 s (45 irreducible k-points) to 9 s (256 irreducible k-points) on 4 vCPUs (AMD EPYC), summing to 27 s.", "Together these used 7.1 vCPU-minutes."]}}